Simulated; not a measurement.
{"formula": "HgAl2Br8", "space_group": "C2/m", "property": "relaxed structure and formation energy", "method": {"name": "r²SCAN+rVV10", "program": "dft", "known_error": "On crystals of molecules or chains in our tests, it missed measured formation enthalpies by 0.07 eV per atom and volumes by 3% on average. Its competing phases and elements may have used any of our builds. Put on one zero, their energies agreed within 0.13 meV per atom in nine of ten, but about one magnetic run in fifty ended in another state."}, "notes": ["A learned potential took the relaxation's first steps, and DFT finished it. No distortion of lower symmetry was looked for, except any that an order of spins or orbitals brings, so the crystal may be unstable against one.", "The values with spin–orbit coupling rest on a further run, with no atom moved. All the others leave it out.", "The hull is built from a list of measured and predicted phases of these elements, in the same method. Most of those were relaxed by a learned potential and then loosely by DFT, which in a few left the potential's cell as it was.", "A label such as Br1 counts that element's sites, in the structure's order.", "The gap of a halide in r²SCAN+rVV10 is typically 25 to 35% too narrow, by our tests."], "caution": "Some of these results are doubtful; see the notes after them.", "structure": {"cell": {"a": 13.644, "b": 7.986, "c": 6.417, "beta": 93.34}, "sites": [["Hg", "2a", 0, 0, 0], ["Al", "4i", 0.1798, 0, 0.6273], ["Br", "4i", 0.1792, 0, 0.266], ["Br", "4i", 0.3385, 0, 0.7516], ["Br", "8j", 0.091, 0.2299, 0.7462]], "relaxed_in": "r²SCAN+rVV10", "before_relaxation": {"source": "a calculated one from the Open Quantum Materials Database", "space_group": "C2/m", "cell": {"a": 12.867, "b": 10.148, "c": 6.528, "beta": 96.05}, "sites": [["Hg", "2a", 0, 0, 0], ["Al", "4i", 0.1984, 0, 0.6557], ["Br", "4i", 0.1949, 0, 0.2972], ["Br", "4i", 0.3679, 0, 0.7929], ["Br", "8j", 0.1031, 0.1824, 0.767]]}}, "values": {"formation_energy_eV_per_atom": -1.041, "energy_above_hull_meV_per_atom": 12, "cohesive_energy_eV_per_atom": 2.87, "band_gap_eV": 2.43, "gap_is_direct": true, "least_direct_gap_eV": 2.43, "density_g_per_cm3": 4.25, "volume_Å3_per_atom": 31.72, "magnetic_order": "none", "formation_energy_with_spin_orbit_eV_per_atom": -1.036, "band_gap_with_spin_orbit_eV": 2.4, "least_direct_gap_with_spin_orbit_eV": 2.4, "dimensions_of_bonding": 1, "is_polar": false, "nearest_neighbours_Å": {"Al–Br": 2.26, "Hg–Br": 2.79}, "neighbours": {"Hg": "6 Br (4 at 2.79 and 2 at 2.90 Å) [HgBr₆ octahedron, angles 82 to 98°]", "Al": "4 Br (1 at 2.26, 1 at 2.32 and 2 at 2.35 Å) [AlBr₄ tetrahedron, angles 103 to 113°]", "Br1": "1 Al at 2.32 Å and 1 Hg at 2.90 Å (Al–Br–Hg 123°)", "Br2": "1 Al at 2.26 Å", "Br3": "1 Al at 2.35 Å and 1 Hg at 2.79 Å (Al–Br–Hg 86°)"}, "shortest_distances_of_other_pairs_Å": {"Hg–Al": 3.52}, "lowest_mixture_of_other_formulas": [{"formula": "AlBr3", "space_group": "C2/m", "share_of_atoms": 0.727, "formation_energy_eV_per_atom": -1.246, "structure_is_by_analogy": true}, {"formula": "HgBr2", "space_group": "Cmc2_1", "share_of_atoms": 0.273, "formation_energy_eV_per_atom": -0.542, "structure_is_from": "the Materials Project"}], "energy_above_that_mixture_meV_per_atom": 12}, "notes_on_the_results": {"notes": ["The crystal's relaxation moved far from the starting structure.", "Through its 6 Br, Hg shares edges with 2 Al, and corners with 2 Al. Through its 4 Br, Al shares an edge with 1 Hg, and a corner with 1 Hg.", "The strongest bonds, judged by their lengths, form chains, and the shortest contact between those is Br–Br at 3.81 Å.", "The formation energy is relative to solid Hg, fcc Al and solid Br₂.", "Another structure of this formula, one built by analogy with a form of CdAl₂Cl₈, in space group Pc, lies 8 meV per atom below the crystal. That structure has a formation energy of −1.049 eV per atom and 31.3 Å³ per atom, and is listed with 22 atoms in its primitive cell. On its own mesh of k-points, that structure's gap is 2.5 eV in r²SCAN+rVV10.", "The AlBr₃ in the mixture lies 26 meV per atom below a measured form, which is in space group P2_1/c (COD 1557154).", "No moments survive from a start with parallel spins.", "The band gap is direct, at Γ."]}, "run_times": {"relaxation_and_ground_state": ["The learned potential PET-MAD, first guess at the structure, which DFT may not use (11 atoms): 14 s on 4 vCPUs (Intel Xeon).", "r²SCAN+rVV10 single point, 2 runs (11 atoms): 8 s (24 k-points) and 14 s (30 k-points, spin-polarised) on 4 vCPUs (Intel Xeon).", "r²SCAN+rVV10 relaxation, 3 runs (11 atoms): from 6 s (30 k-points, 10 steps) to 11 s (120 k-points, 2 steps) on 16 vCPUs, summing to 23 s.", "r²SCAN+rVV10 single point with band energies (11 atoms, 30 k-points, bands at 67 k-points): 7 s on 16 vCPUs (Intel Xeon).", "r²SCAN+rVV10 single point with band energies (11 atoms, 30 k-points, bands at 5 k-points): 9 s on 4 vCPUs (Intel Xeon).", "r²SCAN+rVV10+SOC single point with band energies (11 atoms, 24 k-points, bands at 10 k-points): 7 s on 16 vCPUs (Intel Xeon).", "Together these used 13 vCPU-minutes."]}}